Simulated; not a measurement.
{"formula": "C17H13ClO2", "space_group": "P2_1", "property": "orbital make-up of the electronic states", "method": {"name": "r²SCAN+rVV10, with Löwdin's projections of the states", "program": "our DFT code", "known_error": "In our tests on 61 crystals, our DFT code and VASP agreed within 0.05 eV on a centre and 1 point on a share nine times in ten, but another choice of orbitals often changes a share by 10 to 60% of itself, and typically moves a centre by 0.1 eV, or by 0.3 for an early metal's d and 0.7 for a metal's p."}, "notes": ["Our DFT code projects the states on free atoms' orbitals, made orthogonal by Löwdin's method, and our own script averages over energy, so counts and shares are approximate.", "A shell's centre is the mean energy of the middle 80% of its filled states, over all its element's atoms, and its marks are the means around their 10% and 90% points. Its count includes its share of the bonds, so a formally empty shell has one too.", "What a shell has below the lowest energy that is counted, as in the 2s bands of N, O and F, is left out, so its count can be short.", "Energies are from the valence-band top, and states are counted down to −12 eV. A shell may have gaps between its marks, so its centre is a mean and needn't be a level. Weight in a distant band can pull a mark far out, and the centre too.", "The shares of the highest filled and the lowest empty state are means over any states that are degenerate with them. Those within 0.3 eV can differ, since a flatter band nearby can outweigh that state.", "The rest of the states lies in shells that aren't named, such as most elements' outer s, or in no orbital, as between the atoms.", "The remaining notes are on the crystal's structure and ground state.", "In a crystal of molecules, the gap in r²SCAN+rVV10 was typically 35 to 45% narrower than by G₀W₀ in our tests."], "values": {"filled_shells": {"C 2p": {"electrons_per_atom": 2.8, "centre_eV": -4.7, "lower_mark_eV": -9.4, "upper_mark_eV": -0.8}, "H 1s": {"electrons_per_atom": 0.7, "centre_eV": -5.66, "lower_mark_eV": -9.9, "upper_mark_eV": -2.8}, "O 2p": {"electrons_per_atom": 4.4, "centre_eV": -3.84, "lower_mark_eV": -8.8, "upper_mark_eV": -0.8}, "Cl 3p": {"electrons_per_atom": 5.1, "centre_eV": -3.14, "lower_mark_eV": -6.4, "upper_mark_eV": -1.4}}, "shares_within_0.3_eV_of_the_valence_band_top_percent": {"C 2p": 88, "O 2p": 6, "Cl 3p": 4, "H 1s": 1, "the rest": 1}, "shares_within_0.3_eV_of_the_conduction_band_bottom_percent": {"C 2p": 91, "O 2p": 1, "H 1s": 1, "the rest": 7}, "shares_of_the_highest_filled_state_percent": {"C 2p": 91, "Cl 3p": 4, "O 2p": 4, "the rest": 1}, "shares_of_the_lowest_empty_state_percent": {"C 2p": 91, "O 2p": 1, "H 1s": 1, "the rest": 6}}, "structure": {"cell": {"a": 7.858, "b": 5.216, "c": 16.07, "beta": 98.08}, "sites": [["C", "2a", -0.0051, -0.0132, 0.3644], ["C", "2a", 0.0473, 0.8169, 0.4302], ["C", "2a", 0.0606, 0.3289, 0.2646], ["C", "2a", 0.0851, 0.5376, 0.8242], ["C", "2a", 0.1155, 0.1606, 0.34], ["C", "2a", 0.1337, 0.7596, 0.9655], ["C", "2a", 0.1812, 0.4959, 0.6808], ["C", "2a", 0.167, 0.5559, 0.9143], ["C", "2a", 0.1962, 0.6537, 0.7596], ["C", "2a", 0.2126, 0.7725, 0.0485], ["C", "2a", 0.2145, 0.8232, 0.4718], ["C", "2a", 0.2804, 0.3636, 0.9471], ["C", "2a", 0.2823, 0.1679, 0.3822], ["C", "2a", 0.3178, 0.3827, 0.6559], ["C", "2a", 0.325, 0.5789, 0.0793], ["C", "2a", 0.3321, 0, 0.4485], ["C", "2a", 0.3609, 0.3739, 0.0296], ["H", "2a", 0.0425, 0.1775, 0.5512], ["H", "2a", 0.0435, 0.9075, 0.941], ["H", "2a", 0.0575, 0.3361, 0.8082], ["H", "2a", 0.1388, 0.5012, 0.2636], ["H", "2a", 0.1879, 0.931, 0.0887], ["H", "2a", 0.2524, 0.6912, 0.5232], ["H", "2a", 0.3078, 0.2655, 0.5997], ["H", "2a", 0.3048, 0.2023, 0.9079], ["H", "2a", 0.3292, 0.688, 0.7866], ["H", "2a", 0.3733, 0.3048, 0.3629], ["H", "2a", 0.4442, 0.4051, 0.6917], ["H", "2a", 0.4489, 0.2242, 0.0549], ["H", "2a", 0.4623, 0.0057, 0.4815], ["O", "2a", 0.0698, 0.1859, 0.1895], ["O", "2a", 0.1139, 0.8968, 0.7405], ["Cl", "2a", 0.4259, 0.5959, 0.1829]], "relaxed_in": "r²SCAN+rVV10", "starting_structure": "a measured one from the Crystallography Open Database"}, "ground_state": {"method": "r²SCAN+rVV10", "program": "our DFT code", "energy_above_hull_meV_per_atom": 239, "magnetic_order": "none"}, "notes_on_the_results": {"notes": ["The remaining notes are on the crystal's structure and ground state.", "Its volume ends 5% smaller than in the measured structure from which it began. The calculation leaves out thermal and zero-point expansion."]}, "run_times": {"this_property": ["Our DFT code, r²SCAN+rVV10 single point with density of states (66 atoms, 60 k-points, 308-point k-mesh for the density of states): 3.5 min on 16 vCPUs (AMD EPYC)."]}}